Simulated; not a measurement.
{"formula": "Yb(OH)2Cl", "space_group": "Pnma", "property": "a calculation that gave no result", "of": {"calculation": "harmonic phonons", "settings": {"functional": "r2SCAN", "listed": true}}, "method": {"name": "harmonic phonons, for the crystal as relaxed in r²SCAN+rVV10", "program": "dft"}, "notes": ["The remaining notes are on the crystal's structure and ground state.", "r²SCAN binds trivalent Yb too weakly, by about 0.6 eV for each Yb atom beyond its usual error, and divalent YbCl₂ by 0.4, in our tests against measurement. It also puts Yb's filled 4f levels too high, which narrows the gap of a compound of divalent Yb or closes it.", "Beside the open 4f shell of trivalent Ce, Eu or Yb, the gap in r²SCAN+rVV10 usually opens at the 4f levels, and was 4 to 8 times too narrow in our tests on five oxides.", "r²SCAN+rVV10 can choose the wrong magnetic order, or give one to a crystal that really has none."], "caution": "Some of these results are doubtful; see the notes after them.", "structure": {"cell": {"a": 12.559, "b": 3.53, "c": 6.111}, "sites": [["Yb", "4c", 0.0546, 0.25, 0.2485], ["O", "4c", 0.0453, 0.25, 0.6322], ["O", "4c", 0.4185, 0.25, 0.4986], ["H", "4c", 0.1165, 0.25, 0.6937], ["H", "4c", 0.3453, 0.25, 0.4484], ["Cl", "4c", 0.2869, 0.25, 0.8946]], "relaxed_in": "r²SCAN+rVV10", "starting_structure": "a measured one from the Crystallography Open Database"}, "ground_state": {"method": "r²SCAN+rVV10", "program": "dft", "energy_above_hull_meV_per_atom": 0, "magnetic_order": "antiferromagnetic", "kind_of_order_is_decided_in_this_method": false}, "notes_on_the_results": {"notes": ["The spectrum isn't settled, since shifts of the atoms by about 0.003 Å changed the energy or the moments by more than harmonic forces allow.", "The remaining notes are on the crystal's structure and ground state.", "The magnetic order is undecided, since the lowest states are too close to rank with confidence.", "The gap depends on the order: in r²SCAN+rVV10 and on the same k-points, another state, with a net moment of 0.5 μB per formula unit, has a gap that is 0.07 eV narrower."]}, "run_times": {"this_calculation": ["r²SCAN+rVV10 single point, 25 runs (24 atoms, 192 k-points, spin-polarised): 3.7 to 84 min each on 16 vCPUs, summing to 17 h.", "r²SCAN+rVV10 single point, with its SCF unconverged, 10 runs (24 atoms, 192 k-points, spin-polarised): 9.2 to 29 min each on 16 vCPUs, summing to 3.4 h.", "Together these used 318 vCPU-hours."]}}